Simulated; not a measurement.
{"material": "amorphous Al₀.₇Mg₀.₃O₁.₃₅ on GaAs", "family": "amorphous insulators on silicon, germanium and other cubic channels", "design": {"channel": "GaAs", "host": "Al", "guest": "Mg", "share": 0.3, "nitrogen": 0}, "what": "one cell of amorphous Al₀.₇Mg₀.₃O₁.₃₅", "formula": "Al38Mg16O73", "method": "Quenched from the melt with the learned potential PET-MAD, which also gave the vibrations, and relaxed with its cell in r²SCAN (our DFT code). The gap with vibrations is from one snapshot, so its difference from the gap at rest is noisy. A gap is at Γ. It passes over one filled level for every 20 anions, and up to as many empty ones that are spread over fewer than ten atoms. Our DFT code is version 0.2.0, and VASP is version 6.6.1, in our patched build r10. PET-MAD gives forces in two ways, as the gradient of its energy and by a quicker direct prediction, which needn't agree with it. This cell was quenched with the gradient, and the glasses in the method's own check against measurements with the direct forces. The optical permittivity is from r²SCAN in VASP.", "check_against_measurements": {"summary": "This method failed its check, against internal photoemission from one group on 12 channels and photoemission from seven groups on silicon. Between channels, a change in the insulator's conduction edge over the channel's valence edge was 0.68 eV off (root mean square), where 0.5 was allowed and predicting no change gives 0.70. A change of insulator was 0.69 eV off for electrons, against 0.64, and 0.87 for holes, against 0.92. Without silica, both were about twice as far off as predicting no change. Against internal photoemission, the conduction edges of insulators other than silica lay 0.5 eV too low on silicon, on average, and 0.5 eV too high on germanium. Barriers for holes were 0.7 eV too high on average, and Al₂O₃'s and HfO₂'s on silicon 0.9 to 2.3 eV too high. Nine of the alloy channels weren't compared, SiGe among them. The channel's gap, which the barrier for electrons subtracts, is unchecked, as are the density, the permittivity and the bonds.", "properties": {}}, "caveats": ["By our own rule, a cell is partly crystallised if its cations' strongest Bragg peak is over half a perfect crystal's. Glassy ones have 0.15 to 0.4 of it, and some lie between.", "The hybrid's gaps of these glasses can miss those of real films by about 2 eV either way. Silica's is 9.9 eV against a measured 8.9 (Afanas'ev and Stesmans, 2000)."], "quench_ps": 13.8, "partly_crystallised": false, "density_g_cm3": 2.994, "optical_permittivity_zz": 2.725, "gap_ev": {"r2scan": 4.213, "hse06": 5.262, "dielectric_dependent_pbe0": 7.168, "dielectric_dependent_pbe0_with_vibrations": 7.002}, "cations": {"Al": {"anions_around": 4.368, "median_bond_angstrom": 1.794}, "Mg": {"anions_around": 4.75, "median_bond_angstrom": 2.044}}, "largest_force_left_ev_angstrom": 0.016, "structure_from_learned_potential": {"lattice_angstrom": [[11.258, 0.0, 0.0], [0.0, 11.258, 0.0], [0.0, 0.0, 11.258]], "sites_fractional": [["O", 0.9714, 0.981, 0.1132], ["Mg", 0.6585, 0.9795, 0.3593], ["O", 0.1962, 0.52, 0.122], ["Al", 0.7534, 0.5011, 0.3022], ["O", 0.4063, 0.6053, 0.0058], ["O", 0.6958, 0.0216, 0.1105], ["O", 0.1838, 0.9889, 0.3016], ["O", 0.0246, 0.142, 0.9638], ["Al", 0.9398, 0.8402, 0.481], ["Al", 0.1077, 0.0685, 0.0778], ["O", 0.4324, 0.208, 0.6035], ["O", 0.0044, 0.3971, 0.4807], ["O", 0.6792, 0.7953, 0.7679], ["O", 0.6739, 0.1841, 0.8653], ["Mg", 0.857, 0.8341, 0.8091], ["O", 0.3378, 0.829, 0.3906], ["Al", 0.7467, 0.6781, 0.1098], ["O", 0.8724, 0.3626, 0.9095], ["Al", 0.2413, 0.4687, 0.3633], ["Al", 0.4114, 0.8903, 0.2537], ["Al", 0.4555, 0.1586, 0.3554], ["Al", 0.9282, 0.0466, 0.3516], ["Mg", 0.1522, 0.684, 0.5488], ["Al", 0.9534, 0.2704, 0.0106], ["Al", 0.5277, 0.3429, 0.1756], ["Al", 0.1848, 0.1497, 0.2966], ["O", 0.5898, 0.1993, 0.1563], ["Al", 0.8734, 0.5251, 0.9], ["Mg", 0.292, 0.2635, 0.5256], ["Al", 0.2023, 0.3453, 0.1176], ["O", 0.8785, 0.8165, 0.6321], ["O", 0.3769, 0.375, 0.1255], ["O", 0.2113, 0.699, 0.889], ["O", 0.0403, 0.5443, 0.9146], ["Al", 0.1829, 0.0812, 0.67], ["O", 0.5331, 0.9859, 0.7882], ["O", 0.2733, 0.9931, 0.575], ["O", 0.7105, 0.5169, 0.8718], ["O", 0.5168, 0.6357, 0.7882], ["Al", 0.9714, 0.8371, 0.1848], ["Mg", 0.792, 0.2824, 0.7717], ["O", 0.9296, 0.66, 0.4826], ["O", 0.6102, 0.6949, 0.0386], ["O", 0.7842, 0.0974, 0.3156], ["Al", 0.3533, 0.5209, 0.6252], ["Al", 0.6412, 0.7421, 0.3599], ["Al", 0.8995, 0.6593, 0.641], ["Al", 0.6654, 0.4686, 0.582], ["O", 0.3051, 0.1686, 0.3898], ["Mg", 0.4535, 0.0324, 0.5964], ["O", 0.5767, 0.3755, 0.0108], ["O", 0.438, 0.151, 0.9786], ["O", 0.5389, 0.0628, 0.4457], ["O", 0.6831, 0.463, 0.4323], ["O", 0.0556, 0.6496, 0.684], ["O", 0.3243, 0.6679, 0.5824], ["O", 0.2959, 0.5164, 0.7735], ["O", 0.7286, 0.653, 0.2651], ["Mg", 0.0266, 0.5467, 0.1033], ["Al", 0.5494, 0.2528, 0.9244], ["O", 0.4852, 0.9267, 0.0417], ["Al", 0.5226, 0.8235, 0.7659], ["Al", 0.7379, 0.1556, 0.1814], ["Mg", 0.0623, 0.9878, 0.8751], ["O", 0.1978, 0.179, 0.14], ["O", 0.2699, 0.1063, 0.8029], ["O", 0.0383, 0.3605, 0.1045], ["O", 0.8438, 0.5618, 0.0564], ["Al", 0.5245, 0.0621, 0.1023], ["O", 0.7285, 0.8412, 0.442], ["O", 0.9109, 0.4872, 0.2875], ["O", 0.1968, 0.9681, 0.996], ["O", 0.4997, 0.4613, 0.599], ["O", 0.0119, 0.8235, 0.8902], ["O", 0.8361, 0.8051, 0.1049], ["Al", 0.6823, 0.0358, 0.8147], ["O", 0.7971, 0.9678, 0.901], ["O", 0.4369, 0.047, 0.2337], ["O", 0.3588, 0.552, 0.29], ["Al", 0.0645, 0.6875, 0.8358], ["Al", 0.323, 0.2305, 0.8821], ["O", 0.8669, 0.6542, 0.8053], ["O", 0.7608, 0.0275, 0.6798], ["Al", 0.4684, 0.7712, 0.0368], ["O", 0.0834, 0.7348, 0.1594], ["O", 0.9348, 0.886, 0.3243], ["O", 0.3434, 0.7822, 0.1503], ["O", 0.4097, 0.8026, 0.8782], ["Mg", 0.7467, 0.3979, 0.0514], ["Al", 0.8203, 0.9518, 0.0502], ["Al", 0.1585, 0.4488, 0.8418], ["O", 0.6682, 0.3392, 0.6682], ["Al", 0.9907, 0.536, 0.4147], ["O", 0.832, 0.252, 0.1115], ["Al", 0.0309, 0.3124, 0.6108], ["Al", 0.4289, 0.7535, 0.504], ["Al", 0.3548, 0.6479, 0.8539], ["O", 0.7444, 0.5898, 0.635], ["O", 0.5019, 0.8466, 0.6078], ["O", 0.4895, 0.3134, 0.3306], ["Mg", 0.5594, 0.5394, 0.9501], ["Al", 0.6858, 0.6372, 0.7749], ["O", 0.1466, 0.2087, 0.5901], ["O", 0.2927, 0.4354, 0.5073], ["Al", 0.9088, 0.0715, 0.6398], ["O", 0.6582, 0.4356, 0.2004], ["O", 0.4492, 0.3086, 0.8157], ["Mg", 0.5016, 0.4801, 0.3982], ["Mg", 0.1903, 0.799, 0.0298], ["O", 0.0757, 0.3949, 0.7295], ["Al", 0.5142, 0.3136, 0.6717], ["Mg", 0.3715, 0.9855, 0.9102], ["O", 0.025, 0.1615, 0.3144], ["O", 0.9282, 0.0075, 0.5011], ["Mg", 0.2248, 0.7019, 0.2698], ["Al", 0.2159, 0.9288, 0.4421], ["O", 0.5601, 0.8472, 0.2779], ["O", 0.1396, 0.5893, 0.387], ["Al", 0.3472, 0.5275, 0.1309], ["Mg", 0.7091, 0.8728, 0.6065], ["Mg", 0.9997, 0.3292, 0.2858], ["O", 0.9055, 0.2268, 0.6538], ["O", 0.5336, 0.6592, 0.4377], ["O", 0.0421, 0.0254, 0.7134], ["O", 0.1022, 0.8323, 0.485], ["O", 0.1797, 0.3478, 0.2894], ["O", 0.2232, 0.3378, 0.94]]}, "structure_after_r2scan": {"lattice_angstrom": [[10.772, -0.044, 0.013], [-0.044, 11.443, 0.09], [0.013, 0.09, 11.619]], "sites_fractional": [["O", 0.973, 0.9802, 0.1103], ["Mg", 0.6777, 0.9761, 0.3742], ["O", 0.1953, 0.5333, 0.1355], ["Al", 0.7466, 0.5052, 0.3078], ["O", 0.3996, 0.5868, 0.9962], ["O", 0.6973, 0.0481, 0.0848], ["O", 0.1389, 0.0086, 0.333], ["O", 0.015, 0.1459, 0.9639], ["Al", 0.9292, 0.8341, 0.4786], ["Al", 0.1081, 0.0708, 0.0687], ["O", 0.4479, 0.2089, 0.6101], ["O", 0.0124, 0.4162, 0.506], ["O", 0.6744, 0.7888, 0.7724], ["O", 0.6883, 0.1817, 0.8525], ["Mg", 0.8542, 0.8276, 0.8045], ["O", 0.343, 0.8483, 0.398], ["Al", 0.743, 0.6815, 0.115], ["O", 0.8572, 0.3659, 0.9247], ["Al", 0.2425, 0.4687, 0.3557], ["Al", 0.4211, 0.8829, 0.2606], ["Al", 0.4636, 0.1541, 0.3387], ["Al", 0.9602, 0.0359, 0.3495], ["Mg", 0.1452, 0.6795, 0.5377], ["Al", 0.951, 0.2743, 0.0123], ["Al", 0.5261, 0.3386, 0.1879], ["Al", 0.1746, 0.1658, 0.3046], ["O", 0.5826, 0.1897, 0.1942], ["Al", 0.8628, 0.5262, 0.9007], ["Mg", 0.3156, 0.2679, 0.514], ["Al", 0.2055, 0.3411, 0.1184], ["O", 0.8801, 0.8088, 0.6338], ["O", 0.3762, 0.3734, 0.1248], ["O", 0.2059, 0.693, 0.8813], ["O", 0.0381, 0.5381, 0.9122], ["Al", 0.1925, 0.0943, 0.6731], ["O", 0.5311, 0.9821, 0.793], ["O", 0.2744, 0.0034, 0.5774], ["O", 0.6967, 0.5262, 0.8684], ["O", 0.4949, 0.6448, 0.7671], ["Al", 0.9637, 0.8388, 0.1832], ["Mg", 0.82, 0.2864, 0.7691], ["O", 0.9287, 0.6562, 0.4836], ["O", 0.6008, 0.6875, 0.0477], ["O", 0.8026, 0.0694, 0.2986], ["Al", 0.3522, 0.5235, 0.6244], ["Al", 0.6494, 0.7432, 0.3635], ["Al", 0.9002, 0.6548, 0.6393], ["Al", 0.6706, 0.4684, 0.5829], ["O", 0.3084, 0.1645, 0.3869], ["Mg", 0.4606, 0.039, 0.5845], ["O", 0.5925, 0.3575, 0.024], ["O", 0.448, 0.1533, 0.9831], ["O", 0.5464, 0.0657, 0.436], ["O", 0.6793, 0.4682, 0.4365], ["O", 0.0605, 0.6368, 0.6785], ["O", 0.3211, 0.6662, 0.5762], ["O", 0.2842, 0.5071, 0.7662], ["O", 0.7332, 0.655, 0.267], ["Mg", 0.0292, 0.5541, 0.0869], ["Al", 0.5683, 0.2494, 0.9244], ["O", 0.4919, 0.9293, 0.0393], ["Al", 0.5128, 0.8246, 0.7668], ["Al", 0.7438, 0.1504, 0.1885], ["Mg", 0.0457, 0.9957, 0.8677], ["O", 0.1881, 0.1774, 0.1462], ["O", 0.2762, 0.1132, 0.8061], ["O", 0.0411, 0.3687, 0.0955], ["O", 0.8383, 0.5665, 0.0557], ["Al", 0.5214, 0.0618, 0.1043], ["O", 0.7409, 0.8322, 0.452], ["O", 0.9063, 0.4796, 0.2954], ["O", 0.1956, 0.9733, 0.9873], ["O", 0.5031, 0.4592, 0.6108], ["O", 0.0173, 0.8229, 0.8801], ["O", 0.8228, 0.8144, 0.1028], ["Al", 0.6865, 0.0349, 0.8093], ["O", 0.8079, 0.9658, 0.8937], ["O", 0.4248, 0.0356, 0.2288], ["O", 0.3698, 0.5458, 0.2828], ["Al", 0.0557, 0.679, 0.8242], ["Al", 0.3297, 0.2331, 0.8844], ["O", 0.8769, 0.6517, 0.8056], ["O", 0.7584, 0.0158, 0.6754], ["Al", 0.4666, 0.7783, 0.0374], ["O", 0.0732, 0.738, 0.1392], ["O", 0.9385, 0.8716, 0.3228], ["O", 0.3558, 0.7763, 0.1594], ["O", 0.4094, 0.7985, 0.888], ["Mg", 0.7575, 0.4011, 0.0749], ["Al", 0.8173, 0.9574, 0.0418], ["Al", 0.1476, 0.4383, 0.8389], ["O", 0.6862, 0.3466, 0.6731], ["Al", 0.9885, 0.5329, 0.4168], ["O", 0.8411, 0.2594, 0.1334], ["Al", 0.0332, 0.3131, 0.6148], ["Al", 0.4269, 0.76, 0.5065], ["Al", 0.3513, 0.6385, 0.8532], ["O", 0.7398, 0.5929, 0.6381], ["O", 0.5032, 0.851, 0.6097], ["O", 0.4811, 0.3167, 0.3365], ["Mg", 0.5629, 0.5254, 0.9732], ["Al", 0.6631, 0.6343, 0.7675], ["O", 0.1679, 0.2283, 0.6014], ["O", 0.3073, 0.442, 0.4948], ["Al", 0.9077, 0.0668, 0.6264], ["O", 0.6499, 0.4442, 0.2055], ["O", 0.4626, 0.3097, 0.8228], ["Mg", 0.4922, 0.4812, 0.4044], ["Mg", 0.1587, 0.8059, 0.9964], ["O", 0.0385, 0.3732, 0.7522], ["Al", 0.5262, 0.3141, 0.6813], ["Mg", 0.3784, 0.9884, 0.9089], ["O", 0.0126, 0.183, 0.33], ["O", 0.9243, 0.9997, 0.4945], ["Mg", 0.2134, 0.6832, 0.2396], ["Al", 0.21, 0.9361, 0.4524], ["O", 0.5788, 0.8542, 0.2827], ["O", 0.1391, 0.5888, 0.3755], ["Al", 0.3526, 0.5263, 0.1302], ["Mg", 0.7047, 0.8618, 0.6112], ["Mg", 0.9838, 0.3291, 0.2595], ["O", 0.9046, 0.218, 0.6365], ["O", 0.5326, 0.667, 0.439], ["O", 0.0442, 0.0346, 0.7089], ["O", 0.1, 0.8317, 0.4931], ["O", 0.1787, 0.3476, 0.284], ["O", 0.2238, 0.3359, 0.9407]]}, "run_times": ["r²SCAN and HSE06 on the channel's crystal in our DFT code (8 atoms): 46 s on 16 vCPUs (Intel Xeon).", "melt and quench of the insulator on the channel with PET-MAD, 10 runs (255 atoms): 782 to 1,379 s each on 16 vCPUs (AMD EPYC, Intel Xeon).", "r²SCAN relaxation of the stack in our DFT code, 10 runs (255 atoms): 209 to 495 s each on 16 vCPUs (Intel Xeon).", "melt, quench and vibrations of the glass with PET-MAD, on its energy's gradient, 6 runs (127 atoms): 3,859 to 5,765 s each on 4 vCPUs (AMD EPYC).", "r²SCAN relaxation of the glass in our DFT code, 6 runs (127 atoms): 131 to 364 s each on 16 vCPUs (AMD EPYC, Intel Xeon).", "levels of the glass in our DFT code, once with HSE06 and twice with dielectric-dependent PBE0, 6 runs (127 atoms): 166 to 451 s each on 16 vCPUs (AMD EPYC, Intel Xeon)."]}